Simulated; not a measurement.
{"formula": "C7H6Cl2N2S", "space_group": "P-1", "property": "band gap under pressure", "method": {"name": "r²SCAN+rVV10, from cells of slightly less and more volume with the shape and atoms relaxed, at 0 K", "program": "dft", "known_error": "In our tests of r²SCAN on nine mostly stiff crystals without moments, the gap's dE/d ln V was on average 1.0 eV from the measured one and its dE/dP 7 meV per GPa, though a soft crystal's error per GPa can be many times that."}, "notes": ["Its molecules, chains or layers are only weakly bound to one another, so the modulus, and any slope per GPa, is rough.", "The remaining notes are on the crystal's structure and ground state.", "In a crystal of molecules, the gap in r²SCAN+rVV10 was typically 35 to 45% narrower than by G₀W₀ in our tests."], "caution": "Some of these results are doubtful; see the notes after them.", "structure": {"cell": {"a": 5.628, "b": 8.439, "c": 9.503, "alpha": 106.07, "beta": 97.28, "gamma": 92.86}, "sites": [["C", "2i", 0.048, 0.4341, 0.259], ["C", "2i", 0.1051, 0.8037, 0.0101], ["C", "2i", 0.1053, 0.2994, 0.0087], ["C", "2i", 0.1601, 0.6701, 0.7592], ["C", "2i", 0.1798, 0.4189, 0.1431], ["C", "2i", 0.2381, 0.7882, 0.8943], ["C", "2i", 0.3665, 0.7704, 0.5834], ["H", "2i", 0.1066, 0.5272, 0.3634], ["H", "2i", 0.1281, 0.9268, 0.6787], ["H", "2i", 0.3171, 1.0065, 0.5783], ["H", "2i", 0.3417, 0.4998, 0.1564], ["H", "2i", 0.3603, 0.5361, 0.6019], ["H", "2i", 0.4033, 0.8665, 0.9095], ["N", "2i", 0.2584, 0.9097, 0.6133], ["N", "2i", 0.3004, 0.6505, 0.643], ["S", "2i", 0.4173, 0.2593, 0.5294], ["Cl", "2i", 0.2074, 0.9491, 0.1776], ["Cl", "2i", 0.2747, 0.2796, 0.8668]], "relaxed_in": "r²SCAN+rVV10", "starting_structure": "a measured one from the Crystallography Open Database"}, "values": {"gap_slope_with_pressure_meV_per_GPa": -110, "gap_slope_with_log_volume_eV": 1.23, "least_direct_gap_slope_with_log_volume_eV": 0.86, "hydrostatic_bulk_modulus_GPa": 11.2}, "ground_state": {"method": "r²SCAN+rVV10", "program": "dft", "energy_above_hull_meV_per_atom": 264, "band_gap_eV": 3.36, "magnetic_order": "none"}, "notes_on_the_results": {"notes": ["With 2% less and more volume (steps of 0.02 in ln V), and the shape and atoms relaxed, the pressure changes by +0.24 and −0.21 GPa, which is a bulk modulus of 11.2 GPa. Each 1% of volume changes a by 0.43%, b by 0.17% and c by 0.43%, and the angles too.", "The r²SCAN+rVV10 gap changes by −24 meV when squeezed and by +25 meV when stretched, so dE/d ln V is 1.23 eV and dE/dP is −109.8 meV per GPa.", "The least direct gap changes by −17 meV when squeezed and by +18 meV when stretched, so its dE/d ln V is 0.86 eV and its dE/dP is −77.2 meV per GPa.", "A slope of under 1 eV in the volume is within the method's error, so even its sign is unsure.", "The remaining notes are on the crystal's structure and ground state.", "Its volume ends 6% smaller than in the measured structure from which it began. The calculation leaves out thermal and zero-point expansion."]}, "run_times": {"this_property": ["r²SCAN+rVV10 relaxation in a fixed cell, 11 runs (36 atoms, 96 k-points): from 27 s (4 steps) to 71 s (8 steps) on 16 vCPUs, summing to 7.2 min.", "r²SCAN+rVV10 single point with band energies, 3 runs (36 atoms, 24 k-points): from 13 s (bands at 83 k-points) to 46 s (bands at 84 k-points) on 16 vCPUs, summing to 74 s.", "Together these used 2.3 vCPU-hours."]}}